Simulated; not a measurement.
{"material": "amorphous SiO₂/largely crystalline HfO₂ with an oxide layer of 50% Nd and 50% Sc", "family": "dipole layers between amorphous silica and largely crystalline hafnia", "design": {"dopant": "Sc", "codopant": "Nd", "share": 50}, "added_cations_1e14_per_cm2": {"Nd": 3.63, "Sc": 3.63}, "method": "Learned potentials made this structure. NEP89 quenched the two films, and PET-MAD relaxed them, and then, with every mass set to 25 u, melted the middle of the stack at 5000 K, held it at 3200 K for 4.5 ps, cooled it to 1400 K in 9 ps and then to 100 K, and relaxed it. r²SCAN in our DFT code at 500 eV (PAW, Γ point, dipole correction) then relaxed it for up to 12 steps, towards 0.12 eV/Å. Atoms tagged 0 stayed where the potentials put them, and those tagged 2 moved as one body. The undoped stacks' and crystalline oxides' values were calculated beforehand in our DFT code, with the same PAW files. A threshold shift is the vacuum step of a blank, which is the same stack with a layer of HfO₂, less this stack's. The learned potential is poor for open 4f shells, so it melted La in place of Nd, and only the DFT relaxation tells the two apart. There Nd is trivalent, with its 4f electrons held in the core, so their levels are left out of the gap.", "check_against_measurements": "This method missed its check: for six elements, differences between mean shifts were 0.32 V off, where 0.25 was allowed and predicting no change gives 0.44. That supports a large change's direction, and not its size. The other quantities are unchecked. No measured shift was compared for Nd. Measured with Sc alone, in other stacks: −0.05 V for a whole film of its oxide, with fixed charge taken out (Adachi et al., ECS Transactions 11(4), 157, 2007).", "limits": "There is no silicon channel, gate metal or fixed charge, and the layer was put at the interface by hand. The potentials have no explicit long-range electrostatics. PET-MAD's energies favour large dipoles more than r²SCAN's do, so it probably exaggerates differences between layers. The slab's free faces can set its gap. The melt's height is fixed by an assumed volume for each oxide, which the added thickness mostly repeats.", "note": "This is one small glass. Its step scatters from glass to glass by 0.6 to 1.2 V, depending on the layer, so only the mean of many is a prediction. A state's shares are as our DFT code divides it among the atoms, and another division would give other shares.", "caution": "Some of these results are doubtful; see the notes after them.", "zero_of_the_shifts": "The blank only adds HfO₂ to HfO₂, which should shift nothing, yet its vacuum step lies 0.26 ± 0.05 V from that of the stack with no layer, for an unknown cause. So the zero of these shifts is unsure by about that much, and those from the blank were mostly more negative than the measured ones.", "threshold_shift_of_all_cells_V": {"mean": -0.433, "standard_error": 0.063, "cells": 128, "mean_from_the_stack_with_no_layer": -0.168}, "r2SCAN": {"vacuum_step_hafnia_less_silica_eV": -0.937, "slab_gap_eV": 4.239, "highest_filled_state_shares": {"Si": 0.01, "O": 0.95, "Hf": 0.02, "Nd": 0.02, "Sc": 0.0}, "lowest_empty_state_shares": {"Si": 0.02, "O": 0.26, "Hf": 0.03, "Nd": 0.03, "Sc": 0.66}, "threshold_shift_V": -0.689, "largest_force_left_eV_per_angstrom": 0.04, "dopants": {"Nd": {"effective_coordination_number": 4.31, "oxygen_bond_angstrom": 2.371, "share_of_its_oxygens_on_Si": 0.72, "share_of_its_oxygens_on_Hf": 0.28}, "Sc": {"effective_coordination_number": 5.01, "oxygen_bond_angstrom": 2.095, "share_of_its_oxygens_on_Si": 0.55, "share_of_its_oxygens_on_Hf": 0.6}}, "Si_O_Si_bridges": 39, "oxygens_on_one_Si": 18, "O_O_bonds": 0}, "structure_from_the_learned_potentials": {"cell_angstrom": [10.5, 10.5, 29.0], "elements": "Si Si O O Si O O Si O Si Si Si O O O O Si Si O O O O Si O O O O O Si O Si O O O O O Si O Si O Si O O O O O O O O O Si O Si Si Si Si O Si O O O O O Si Si O O O O O O Si O O O O O O Hf O O O O O Hf O O Hf O Hf O O Hf O O O Hf Hf O Hf Hf O O Hf O O O O Hf Hf O Hf Hf Hf O O O O Hf O O O O O O O Hf O Hf Hf O O Hf O O O O Hf Hf Hf O Hf O O Nd O O Sc O O O Sc Sc O O O Nd O Nd O Nd O Sc O", "tags": "10011110111001011101001010100101101010011100011111101000111000010011101011221221211222222111112112122221121222212121111222111111212221212121112211111111111111111111", "positions_angstrom": [[7.463, 3.04, 11.032], [10.06, 7.42, 6.254], [2.42, 7.739, 7.393], [3.705, 8.076, 9.718], [7.648, 8.939, 10.743], [0.797, 3.298, 9.583], [7.263, 4.677, 10.804], [6.4, 3.985, 6.801], [4.822, 10.364, 10.241], [4.839, 4.303, 14.053], [9.585, 2.549, 13.205], [7.18, 6.887, 5.948], [9.618, 8.591, 7.306], [4.642, 4.505, 12.428], [2.889, 2.609, 8.317], [9.746, 9.071, 17.753], [1.28, 2.462, 10.926], [8.275, 4.541, 9.381], [6.654, 5.325, 5.858], [0.086, 2.251, 11.992], [2.307, 5.9, 5.597], [6.117, 7.909, 5.217], [3.409, 4.596, 11.375], [0.992, 3.598, 6.791], [4.132, 4.39, 9.928], [8.722, 7.001, 5.388], [6.348, 9.781, 14.314], [6.251, 1.048, 8.364], [8.091, 9.01, 7.671], [8.763, 5.64, 15.41], [3.432, 8.661, 8.243], [0.783, 9.234, 9.691], [6.446, 4.302, 14.243], [0.709, 1.144, 8.238], [6.106, 2.225, 10.724], [4.889, 4.062, 7.37], [10.127, 4.75, 15.317], [2.571, 5.163, 8.071], [4.986, 8.916, 5.842], [1.892, 7.933, 16.213], [1.511, 0.074, 9.187], [0.838, 5.846, 15.134], [0.806, 8.001, 5.35], [0.138, 6.085, 7.015], [6.625, 2.439, 6.219], [2.135, 0.773, 15.921], [6.208, 8.159, 10.746], [1.622, 7.786, 13.553], [7.266, 0.041, 10.996], [9.36, 5.682, 9.534], [4.706, 8.82, 10.794], [2.778, 10.134, 8.235], [0.885, 7.492, 14.945], [1.266, 2.675, 8.126], [3.678, 4.028, 8.437], [6.469, 0.862, 6.74], [8.746, 8.061, 11.522], [5.932, 8.354, 14.894], [8.053, 2.725, 12.513], [7.447, 4.266, 8.0], [7.717, 10.283, 6.684], [4.834, 8.659, 7.449], [3.55, 8.438, 5.156], [6.137, 0.762, 9.995], [1.484, 5.181, 6.845], [7.299, 7.582, 7.434], [4.357, 2.881, 14.647], [8.136, 9.224, 9.223], [1.847, 1.0, 10.502], [5.354, 0.035, 5.815], [4.066, 8.689, 12.224], [2.321, 7.546, 5.778], [4.851, 0.813, 19.478], [10.484, 3.708, 16.504], [3.511, 4.382, 23.793], [5.956, 7.876, 23.841], [7.686, 0.892, 20.245], [6.276, 6.124, 22.029], [7.393, 0.876, 22.309], [2.227, 6.248, 18.265], [3.555, 6.121, 21.833], [9.934, 8.145, 15.141], [2.722, 4.374, 16.612], [8.81, 9.624, 21.832], [7.394, 4.375, 22.315], [8.764, 7.876, 23.79], [3.51, 0.877, 23.784], [2.144, 7.873, 22.311], [5.951, 0.872, 23.834], [1.263, 4.335, 18.134], [4.903, 6.07, 17.926], [9.814, 1.021, 18.895], [0.955, 7.96, 18.497], [7.616, 4.482, 20.185], [8.758, 0.878, 23.785], [2.42, 3.338, 11.649], [3.299, 9.716, 16.437], [10.058, 6.124, 23.418], [7.513, 6.161, 18.184], [2.145, 4.375, 22.315], [4.809, 9.622, 23.412], [6.275, 2.626, 22.027], [1.03, 9.625, 22.031], [6.226, 4.44, 18.591], [2.342, 4.379, 20.077], [5.955, 4.371, 23.844], [2.179, 2.534, 18.222], [8.803, 2.629, 21.832], [4.807, 6.123, 23.42], [2.141, 0.876, 22.313], [3.554, 2.632, 21.834], [8.999, 6.129, 19.661], [7.396, 7.874, 22.314], [3.592, 2.521, 19.688], [1.026, 6.124, 22.024], [4.91, 2.91, 17.909], [4.557, 9.045, 17.9], [7.622, 7.842, 20.09], [8.844, 2.578, 19.723], [8.762, 4.382, 23.79], [3.558, 9.622, 21.828], [1.024, 2.625, 22.023], [2.484, 0.856, 20.282], [2.335, 7.9, 20.16], [4.881, 4.415, 20.01], [4.289, 8.287, 15.227], [8.8, 9.664, 19.601], [9.364, 1.47, 14.339], [10.057, 9.624, 23.42], [3.676, 6.129, 19.768], [0.706, 7.872, 23.84], [0.7, 0.876, 23.842], [4.806, 2.625, 23.419], [4.89, 7.785, 20.007], [0.705, 4.372, 23.841], [10.077, 4.223, 19.408], [3.514, 7.875, 23.783], [3.59, 9.657, 19.712], [10.056, 2.625, 23.417], [6.184, 7.871, 18.463], [10.13, 7.92, 20.002], [6.251, 1.041, 17.931], [6.28, 9.623, 22.021], [8.804, 6.126, 21.832], [7.707, 5.858, 13.148], [2.144, 9.634, 18.184], [10.164, 6.393, 17.89], [8.778, 7.335, 16.564], [6.143, 7.214, 13.752], [7.122, 9.692, 18.422], [8.588, 2.961, 9.858], [3.384, 6.179, 16.45], [3.385, 2.414, 16.393], [7.658, 1.009, 16.442], [9.911, 4.032, 13.829], [2.648, 6.005, 11.604], [10.144, 0.763, 16.547], [4.795, 0.736, 16.455], [6.665, 1.429, 14.517], [4.024, 5.614, 14.61], [0.311, 7.271, 10.467], [7.412, 2.777, 18.312], [3.464, 7.146, 13.195], [6.778, 7.926, 16.269]]}, "structure_after_r2SCAN": {"cell_angstrom": [10.5, 10.5, 29.0], "elements": "Si Si O O Si O O Si O Si Si Si O O O O Si Si O O O O Si O O O O O Si O Si O O O O O Si O Si O Si O O O O O O O O O Si O Si Si Si Si O Si O O O O O Si Si O O O O O O Si O O O O O O Hf O O O O O Hf O O Hf O Hf O O Hf O O O Hf Hf O Hf Hf O O Hf O O O O Hf Hf O Hf Hf Hf O O O O Hf O O O O O O O Hf O Hf Hf O O Hf O O O O Hf Hf Hf O Hf O O Nd O O Sc O O O Sc Sc O O O Nd O Nd O Nd O Sc O", "tags": "10011110111001011101001010100101101010011100011111101000111000010011101011221221211222222111112112122221121222212121111222111111212221212121112211111111111111111111", "positions_angstrom": [[7.272, 3.124, 10.974], [10.06, 7.42, 6.254], [2.42, 7.739, 7.393], [3.751, 8.039, 9.678], [7.544, 9.013, 10.762], [0.723, 3.314, 9.549], [7.07, 4.757, 10.731], [6.4, 3.985, 6.801], [4.744, 10.42, 10.205], [4.463, 4.574, 13.992], [9.304, 2.715, 13.143], [7.18, 6.887, 5.948], [9.618, 8.591, 7.306], [4.376, 4.89, 12.368], [2.889, 2.609, 8.317], [8.985, 9.466, 17.457], [1.131, 2.52, 10.941], [8.228, 4.624, 9.398], [6.654, 5.325, 5.858], [-0.096, 2.373, 12.008], [2.307, 5.9, 5.597], [6.117, 7.909, 5.217], [3.169, 4.752, 11.278], [0.992, 3.598, 6.791], [4.045, 4.44, 9.94], [8.722, 7.001, 5.388], [5.874, 10.099, 13.988], [6.251, 1.048, 8.364], [8.091, 9.01, 7.671], [8.21, 6.066, 14.962], [3.432, 8.661, 8.243], [0.79, 9.242, 9.733], [6.061, 4.507, 14.187], [0.709, 1.144, 8.238], [5.936, 2.296, 10.63], [4.889, 4.062, 7.37], [9.523, 5.102, 15.028], [2.571, 5.163, 8.071], [4.986, 8.916, 5.842], [1.353, 8.27, 15.784], [1.498, 0.081, 9.212], [0.282, 6.165, 14.944], [0.806, 8.001, 5.35], [0.138, 6.085, 7.015], [6.625, 2.439, 6.219], [1.507, 1.115, 15.628], [6.09, 8.248, 10.88], [1.044, 7.864, 13.137], [7.2, 0.123, 10.946], [9.287, 5.764, 9.64], [4.581, 8.903, 10.782], [2.778, 10.134, 8.235], [0.315, 7.793, 14.588], [1.266, 2.675, 8.126], [3.678, 4.028, 8.437], [6.469, 0.862, 6.74], [8.562, 8.113, 11.619], [5.348, 8.721, 14.593], [7.758, 2.747, 12.466], [7.447, 4.266, 8.0], [7.717, 10.283, 6.684], [4.834, 8.659, 7.449], [3.55, 8.438, 5.156], [6.055, 0.812, 9.968], [1.484, 5.181, 6.845], [7.299, 7.582, 7.434], [3.914, 3.146, 14.488], [8.061, 9.178, 9.239], [1.739, 1.061, 10.539], [5.354, 0.035, 5.815], [3.693, 8.874, 12.077], [2.321, 7.546, 5.778], [4.003, 1.107, 19.186], [9.72, 4.1, 16.277], [2.644, 4.722, 23.494], [5.09, 8.216, 23.542], [6.801, 1.262, 19.902], [5.409, 6.464, 21.73], [6.526, 1.216, 22.01], [1.396, 6.575, 17.968], [2.688, 6.461, 21.534], [9.405, 8.501, 14.834], [1.992, 4.621, 16.384], [7.943, 9.964, 21.533], [6.527, 4.715, 22.016], [7.897, 8.217, 23.49], [2.643, 1.217, 23.485], [1.278, 8.213, 22.011], [5.084, 1.212, 23.535], [0.486, 4.634, 17.877], [4.089, 6.387, 17.669], [9.054, 1.36, 18.757], [0.142, 8.306, 18.234], [6.791, 4.826, 19.913], [7.891, 1.218, 23.486], [2.256, 3.458, 11.643], [2.654, 10.027, 16.109], [9.191, 6.464, 23.119], [6.697, 6.465, 17.9], [1.278, 4.716, 22.016], [3.943, 9.962, 23.113], [5.408, 2.966, 21.727], [0.163, 9.965, 21.732], [5.404, 4.776, 18.342], [1.514, 4.691, 19.778], [5.088, 4.711, 23.545], [1.331, 2.794, 17.928], [7.937, 2.97, 21.533], [3.94, 6.463, 23.121], [1.274, 1.216, 22.014], [2.688, 2.972, 21.535], [8.16, 6.476, 19.362], [6.529, 8.214, 22.015], [2.758, 2.815, 19.403], [0.159, 6.464, 21.724], [4.114, 3.209, 17.695], [3.722, 9.286, 17.628], [6.802, 8.157, 19.801], [8.04, 2.948, 19.451], [7.895, 4.722, 23.491], [2.691, 9.962, 21.529], [0.158, 2.965, 21.724], [1.628, 1.173, 19.98], [1.497, 8.24, 19.86], [4.05, 4.76, 19.757], [3.7, 8.71, 14.852], [7.987, 10.024, 19.312], [9.063, 1.731, 14.356], [9.19, 9.964, 23.12], [2.863, 6.468, 19.483], [-0.16, 8.212, 23.541], [-0.166, 1.216, 23.543], [3.94, 2.965, 23.12], [4.076, 8.102, 19.74], [-0.162, 4.712, 23.542], [9.261, 4.589, 19.114], [2.647, 8.215, 23.484], [2.754, 9.986, 19.408], [9.189, 2.965, 23.118], [5.393, 8.172, 18.186], [9.307, 8.284, 19.716], [5.556, 1.382, 17.73], [5.414, 9.963, 21.722], [7.937, 6.466, 21.533], [7.075, 6.131, 12.847], [1.31, 9.98, 17.822], [9.333, 6.798, 17.586], [8.121, 7.757, 16.199], [5.504, 7.472, 13.548], [6.304, 9.992, 18.173], [8.499, 3.05, 9.916], [2.588, 6.43, 16.209], [2.743, 2.708, 16.122], [7.036, 1.325, 16.331], [9.491, 4.292, 13.587], [2.326, 6.133, 11.421], [9.739, 1.082, 16.508], [4.157, 1.01, 16.228], [6.231, 1.743, 14.38], [3.575, 5.843, 14.541], [0.204, 7.388, 10.758], [6.634, 3.171, 18.033], [3.115, 7.354, 13.069], [6.106, 8.296, 16.007]]}, "notes_on_the_results": {"known_limit": "Where our DFT code holds a lanthanide's 4f shell in the core, it uses pslibrary's PAW files with an added f projector. That projector was set by agreement with VASP, so a repeat in VASP isn't wholly independent. "}, "run_times": ["melt and quench of 2 cells with the learned potential PET-MAD, 64 runs (164 atoms): 2,202 to 6,378 s each on 4 vCPUs (AMD EPYC, Intel Xeon).", "r²SCAN relaxation in our DFT code, 128 runs (164 atoms): 132 to 704 s each on 16 vCPUs (AMD EPYC, Intel Xeon).", "HSE06 single point in our DFT code, 4 runs (164 atoms): 435 to 778 s each on 16 vCPUs (AMD EPYC)."]}